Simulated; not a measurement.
{"formula": "KCa2NpBr8", "space_group": "P2/m", "property": "refractive index and optical absorption", "method": {"name": "r²SCAN+rVV10 by independent particles, moved to HSE06's gap, without excitons, local fields, phonons or spin–orbit coupling", "program": "dft", "known_error": "We have no test on magnets, and in our tests on 54 other crystals with direct gaps over 1.2 eV, it missed the refractive index measured below the gap by 3% on average."}, "notes": ["In a magnet one shift for all transitions is crude, and those within an ion's own shell, which colour many such crystals, are missing. With Np, spin–orbit coupling could lower the edge by anything from almost nothing to about 1.2 eV, and no value from this spectrum is corrected for that. If p, d or f levels of Np form a band edge, spin–orbit coupling mixes them, which can brighten a weak or forbidden transition, though not one that parity forbids, and can shrink the spread between polarisations. r²SCAN+rVV10 misplaces the f levels of Np, so the transitions from or to them are unreliable.", "Spin–orbit coupling, which is left out, splits a partly filled f shell, and may change the gap and this spectrum markedly.", "The onsets share the error of HSE06's gap. We have no test on such magnets, and in our tests on four magnetic dioxides of actinides HSE06 missed the measured gap by 0.3 eV on average.", "The remaining notes are on the crystal's structure and ground state.", "A partly filled 5f shell has several states in r²SCAN, and a calculation can end in one that is up to 0.1 eV per atom above the lowest, with another gap and another ranking of the magnetic orders.", "The ground state's moments on neptunium are the spins alone, without the orbital moments that spin–orbit coupling brings. The real moments on neptunium, and their order, may be quite different, or they may vanish.", "r²SCAN puts the filled 5f levels of neptunium too high and the empty ones too low, so the real gap may be much wider than r²SCAN's, as it was by 1.5 to 2 eV in our tests of three dioxides.", "r²SCAN+rVV10 can choose the wrong magnetic order, or give one to a crystal that really has none."], "caution": "The crystal's structure or ground state is in some doubt; see the notes after the results.", "structure": {"cell": {"a": 6.709, "b": 8.861, "c": 6.966, "beta": 90.25}, "sites": [["K", "1a", 0, 0, 0], ["Ca", "2l", 0.5, 0.2438, 0.5], ["Np", "1b", 0, 0.5, 0], ["Br", "2m", 0.2625, 0, 0.6321], ["Br", "2n", 0.2571, 0.5, 0.656], ["Br", "4o", 0.2598, 0.2733, 0.1567]], "relaxed_in": "r²SCAN+rVV10", "starting_structure": "a calculated one from the Alexandria database"}, "values": {"refractive_index_at_long_wavelengths": 1.72, "electronic_permittivity": 2.97, "refractive_index_at_589_nm": 1.75, "refractive_index_at_589_nm_by_polarisation": {"at 19° from c": 1.73, "along b": 1.75, "at 19° from a": 1.77}, "birefringence_at_long_wavelengths": 0.029, "birefringence_at_589_nm": 0.034, "abbe_number": 39, "onset_of_direct_absorption_at_1_per_μm_eV": 4.96, "onset_above_band_gap_eV": 1.14, "onset_of_direct_absorption_at_10_per_μm_eV": 5.17, "direct_absorption_at_589_nm_per_μm": 0, "efficiency_of_an_ideal_solar_cell_0.5_μm_thick_by_direct_absorption_percent": 0.0}, "ground_state": {"method": "r²SCAN+rVV10", "program": "dft", "energy_above_hull_meV_per_atom": 65, "magnetic_order": "antiferromagnetic", "kind_of_order_is_decided_in_this_method": false}, "notes_on_the_results": {"notes": ["Every transition is moved up by 1.91 eV, which makes the least direct gap 3.84 eV, as in HSE06. The band gap in HSE06 is 3.82 eV, and without phonons nothing is absorbed between the two.", "The transition across r²SCAN+rVV10's least direct gap is forbidden or nearly so: its Kane energy 2|p|²/m is under 0.01 eV. No transition at that point up to 3.0 eV higher has a mean Kane energy of 1 eV.", "Direct absorption that is under 1 per μm, but can still matter in a thick piece, begins at the least direct gap of 3.84 eV.", "Some polarisation reaches 1 per μm at 4.93 eV, and at 5.13 eV all of them do, a spread of 0.20 eV. The first polarisation lies at 20° from a and the last at 18° from c, 88° apart.", "Up to 11 eV, the mean ε₂, smoothed by 0.1 eV, has peaks of 1.4 at 5.3 eV, 4.3 at 8.7 eV and 4.2 at 10.4 eV.", "The remaining notes are on the crystal's structure and ground state.", "The magnetic order is undecided, since the states that were compared may fill their orbitals differently."]}, "run_times": {"this_property": ["HSE06 single point with band energies, 2 runs (24 atoms, 12 k-points, bands at 7 k-points, spin-polarised): 15 to 18 min each on 32 vCPUs (Intel Xeon).", "PBEsol+U single point, 2 runs (24 atoms, 4 k-points, spin-polarised): 21 s to 8.9 min each on 4 vCPUs (Intel Xeon).", "PBEsol+U search for the lowest filling of the orbitals (24 atoms, 4 k-points, spin-polarised, light settings): 6.4 min on 4 vCPUs (Intel Xeon).", "r²SCAN+rVV10 single point with independent-particle optics (24 atoms, 54 k-points, 185 empty bands, k·p interpolation between the k-points, spin-polarised): 27 min on 32 vCPUs (Intel Xeon).", "r²SCAN+rVV10 single point with independent-particle optics (24 atoms, 54 k-points, 1 k-point for the optics, 92 empty bands, spin-polarised): 5.6 min on 16 vCPUs (Intel Xeon).", "Together these used 34 vCPU-hours."]}}